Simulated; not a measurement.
{"formula": "Cu2In2Se3S", "space_group": "C2", "property": "quasiparticle band gap", "method": {"name": "G₀W₀ from HSE06 with the DFT code's correction for the incomplete basis, without phonons or spin–orbit coupling, but for the values that name the coupling", "program": "The DFT code, with the basis correction from", "known_error": "In our tests on 40 compounds of Cu, G₀W₀ from HSE06 with the basis correction and the self-energy's diagonal alone missed 27 measured band gaps by 0.2 eV on average (by 5% in the median) and by 0.9 at worst, and was too wide in 20 and too narrow in 7. It lay from 0.15 eV above to 0.96 eV above the 13 measured optical gaps, which excitons can lower, and differed from them by 14% in the median. Spin–orbit coupling was included in 1 of those tests."}, "notes": ["For the gap with spin–orbit coupling, each band edge is moved as the coupling moves it in r²SCAN."], "structure": {"cell": {"a": 12.878, "b": 5.727, "c": 5.736, "beta": 116.42}, "sites": [["Cu", "4c", 0.118, 0, 0.8516], ["In", "4c", 0.1237, 0.4808, 0.3776], ["Se", "2a", 0, 0.7674, 0], ["Se", "4c", 0.2502, 0.2362, 0.2175], ["S", "2b", 0, 0.215, 0.5]], "relaxed_in": "r²SCAN", "starting_structure": "a calculated one, made by putting other elements into a structure from the Materials Project or the Crystallography Open Database and relaxing it with the learned potential PET-OMat"}, "values": {"band_gap_eV": 1.14, "gap_type": "direct", "valence_top_at": "Γ", "conduction_bottom_at": "Γ", "least_direct_gap_eV": 1.14, "numerical_error_eV": 0.25, "quasiparticle_weight_at_valence_top": 0.74, "quasiparticle_weight_at_conduction_bottom": 0.79, "gap_between_the_same_states_in_HSE06_eV": 0.88, "gap_between_the_same_states_with_bare_exchange_eV": 7.4, "band_gap_with_spin_orbit_eV": 1.13, "least_direct_gap_with_spin_orbit_eV": 1.13}, "measured": ["Measured on CuInSe1.5S0.5 (alloy, I-42d): band gap 1.1 eV (film, 295 K, optical transmission).", "Measured on CuInS0.5Se1.5 (alloy, I-42d): band gap 1.0 eV (film, spray pyrolysis)."], "ground_state": {"method": "r²SCAN", "program": "dft", "energy_above_hull_meV_per_atom": 2, "band_gap_eV": 0.15, "magnetic_order": "none"}, "notes_on_the_results": {"notes": ["On 72 k-points, with the screening and the empty bands cut off at 100 eV, G₀W₀'s gap is an unconverged 0.75 eV between the final edge states. Extrapolating the mesh, from 30 and 72 points, changes that by +0.05 eV. The DFT code's own correction for the incomplete basis, taken from two further runs on that finer mesh, one without it and one with it and with the program's own choice of bands and screening cutoff, changes it by +0.35 eV. The numerical error is about ±0.25 eV, mostly from the basis. The basis's share of that error isn't measured for this crystal, but is taken as 40% of the correction, and at least 0.25 eV.", "The compact d levels of Cu converge very slowly with the basis in GW, so where they form a band edge, the gap rests on the DFT code's correction for that basis, and may be off by a few tenths of an eV.", "Spin–orbit coupling changes r²SCAN's gap by under 0.02 eV.", "With the coupling, r²SCAN's least direct gap is 0.13 eV. Its bands are taken not to be inverted, since the states on the gap's two sides don't exchange their weights on the elements.", "As is usual, this G₀W₀ takes only the self-energy's diagonal, and linearises the quasiparticle equation. The weights Z are from the runs without the basis correction.", "The DFT code gives the quasiparticle levels and their correction for the basis, and our own scripts extrapolate them in k-points and interpolate them onto a denser mesh of k-points."]}, "run_times": {"this_property": ["G₀W₀@HSE06 quasiparticle energies with their ground state (8 atoms, 30 k-points, 489 bands, 100 eV screening cutoff): 57 s on 16 vCPUs (AMD EPYC).", "G₀W₀@HSE06 quasiparticle energies with their ground state (8 atoms, 72 k-points, 489 bands, 100 eV screening cutoff): 55 s on 60 vCPUs (AMD EPYC).", "r²SCAN single point with band energies, 3 runs (8 atoms): from 14 s (75 k-points, bands at 8 k-points) to 23 s (128 k-points, bands at 24 k-points) on 4 vCPUs (AMD EPYC), summing to 55 s.", "G₀W₀@HSE06 quasiparticle energies without the basis correction, with their ground state (8 atoms, 72 k-points, 489 bands, 100 eV screening cutoff): 4.7 min on 4 vCPUs (Intel Xeon).", "G₀W₀@HSE06 quasiparticle energies with the basis correction, with their ground state (8 atoms, 72 k-points, 315 bands, 100 eV screening cutoff): 3.6 min on 4 vCPUs (Intel Xeon).", "r²SCAN+SOC single point with band energies, 2 runs (8 atoms, 75 k-points): 21 s (bands at 8 k-points) and 30 s (with a search for the band edges over many further k-points) on 16 vCPUs (AMD EPYC).", "Together these used 2.0 vCPU-hours."]}}